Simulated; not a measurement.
{"formula": "CoAl3", "space_group": "Pnma", "property": "surface energy and work function", "of": {"face": "(0 1 0)", "termination": "Al, with CoAl at 1.34 Å beneath it as cut"}, "method": {"name": "r²SCAN on a slab", "program": "dft", "known_error": "In our r²SCAN tests, work functions were 0.2 eV too low on average and up to 0.7 (37 faces of 16 crystals), and five elements' mean surface energies within 21% of measurement; compounds' are untested."}, "notes": ["The slab has no spin, so any moment that Co would take up at the face is left out.", "The surface stress is rough: in our test on one face of a metal, it went from 0.8 to 1.9 N/m with the mesh and the thickness.", "The cut breaks 32.7 Al–Al (2.63 to 3.05 Å) and 13.1 Co–Al (2.44 Å) bonds per nm², for the two new faces together.", "The slab is bare and stoichiometric. A learned potential (PET-OMat) chose its cut and starting positions, from which r²SCAN relaxed it. A reconstruction may have been missed, and no other thickness was tried.", "The remaining notes are on the crystal's structure and ground state.", "r²SCAN puts the magnetic metals Cr, Fe and Co too low in energy beside many of their compounds, so one that has been made can seem unstable, most of all where that element is among its competing phases."], "caution": "The crystal's structure or ground state is in some doubt; see the notes after the results.", "values": {"surface_energy_J_per_m2": 1.73, "work_function_eV": 3.69, "tensile_surface_stress_averaged_over_directions_N_per_m": 1.0, "outer_atoms_move_out_from_slab_middle_A": {"Al": -0.18}}, "structure": {"cell": {"a": 6.827, "b": 7.348, "c": 4.475}, "sites": [["Co", "4c", 0.136, 0.25, 0.0609], ["Al", "4c", 0.4834, 0.25, 0.9269], ["Al", "8d", 0.1682, 0.5675, 0.9097]], "relaxed_in": "r²SCAN", "starting_structure": "a calculated one from the Alexandria database", "slab": {"atoms": 32, "thickness_A": 14.7, "surface_cell": {"a": 4.47, "b": 6.83, "gamma": 90.0}}}, "ground_state": {"method": "r²SCAN", "program": "dft", "energy_above_hull_meV_per_atom": 16, "magnetic_order": "none"}, "notes_on_the_results": {"notes": ["The remaining notes are on the crystal's structure and ground state.", "The crystal lies 16 meV per atom above another structure of this formula, one built by analogy with a form of IrAl₃, in space group P6_3/mmc."]}, "run_times": {"this_property": ["The learned potential PET-OMat, first guess at the structure, which DFT may not use (16 atoms): 14 s on 4 vCPUs (AMD EPYC).", "The learned potential PET-OMat, screening and relaxations of candidate slabs, 4 runs (at most 112 atoms): from 36 s (1 face) to 4.3 min (13 faces) on 16 vCPUs, summing to 7.5 min.", "r²SCAN relaxation in a fixed cell, 3 runs (cell with vacuum): from 21 s (32 atoms, 45 k-points, 5 steps) to 56 s (48 atoms, 30 k-points, 7 steps) on 16 vCPUs (AMD EPYC), summing to 99 s.", "r²SCAN single point, 6 runs: from 17 s (16 atoms, 1,040 k-points) to 53 s (48 atoms, 64 k-points, cell with vacuum) on 16 vCPUs (AMD EPYC), summing to 2.6 min.", "Together these used 3.2 vCPU-hours.", "These runs were for 3 cuts of its faces together."]}}